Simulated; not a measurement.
{"formula": "HgGa4P4Se", "space_group": "R3m", "property": "point defect", "of": {"defect": "Se vacancy"}, "method": {"name": "r²SCAN supercell at one k-point, searched from several starting structures in PBEsol, corrected for its size, and set against HSE06's band edges", "program": "VASP 6.6.1, with our DFT code for the band edges and the permittivity, and pydefect 0.10.1 for the correction", "known_error": "Seven anion vacancies' levels were 0.6 eV from measured ones on average; formation energies were 0.5 eV off for Schottky and Frenkel pairs, nearly all in halides, and a like calculation of neutral oxygen vacancies was 0.8 eV off."}, "notes": ["Charges from +2 to −2 were calculated, in a supercell of 70 atoms whose images lie 10.3 Å apart. There, at one mean-value k-point, away from Γ, VASP relaxed 14 defect structures with PBEsol, and then, with r²SCAN, the best at each charge that the defect held. A relaxation stops, often at its first step in the second functional, once it is predicted to gain under 4 meV more in the first or 8 meV in the second, and that gain is counted. One that runs out of steps may have up to 50 meV left. The size correction (after Kumagai and Oba) uses a static permittivity of 12.9 to 14.5 by axis.", "The remaining notes are on the crystal's structure and ground state.", "With spin–orbit coupling a gap in r²SCAN is usually too narrow, so it needn't be nearer the real one than the gap without."], "caution": "Some of these results are doubtful; see the notes after them.", "values": {"host_band_gap_eV": 1.63, "stable_charges": [2, 0, -2], "further_charges_may_be_stable": true, "transition_levels": [{"charges": "+2/0", "above_valence_band_eV": 0.04, "below_conduction_band_eV": 1.59}, {"charges": "0/-2", "above_valence_band_eV": 0.88, "below_conduction_band_eV": 0.76}], "formation_energy_with_fermi_level_at_valence_band_top_eV": {"+2": 0.46, "+1": 0.99, "0": 0.55, "-1": 1.52, "-2": 2.3}, "formation_energy_with_fermi_level_in_mid_gap_eV": 0.55, "growth_for_these_energies": {"favours_the_defect": "most", "chemical_potentials_from_elements_at_0_K_eV": {"Se": -0.55}, "in_equilibrium_with": ["the phases into which the crystal would decompose, in its place", "elemental Hg", "solid GaP from the Materials Project", "solid HgP₂ (structure by analogy)", "solid HgGa₂Se₄ from the Materials Project"]}, "capture_of_a_carrier": {"charge_before": -1, "captures": "electron", "zero_phonon_line_eV": 0.85, "relaxation_energy_eV": 0.84, "mean_phonon_energy_meV": 12, "huang_rhys_factor": 70.7, "classical_barrier_to_nonradiative_capture_eV": 0.0, "emission_peak_if_radiative_eV": null, "emission_width_at_300_K_eV": null}}, "structure": {"cell": {"a": 3.904, "c": 49.27}, "sites": [["Hg", "3a", 0, 0, 0], ["Ga", "3a", 0, 0, 0.1919], ["Ga", "3a", 0, 0, 0.398], ["Ga", "3a", 0, 0, 0.5885], ["Ga", "3a", 0, 0, 0.795], ["P", "3a", 0, 0, 0.0494], ["P", "3a", 0, 0, 0.2399], ["P", "3a", 0, 0, 0.4461], ["P", "3a", 0, 0, 0.843], ["Se", "3a", 0, 0, 0.6374]], "relaxed_in": "r²SCAN", "starting_structure": "a calculated one, made by putting other elements into a structure from the Materials Project or the Crystallography Open Database and relaxing it with the learned potential PET-OMat"}, "ground_state": {"method": "r²SCAN", "program": "our DFT code", "energy_above_hull_meV_per_atom": 29, "magnetic_order": "none"}, "notes_on_the_results": {"notes": ["Aligned by the mean electrostatic potential, HSE06's valence-band top lies 0.26 eV below r²SCAN's, and its conduction-band bottom 0.20 eV above r²SCAN's, whose gap is 1.18 eV with the supercell's settings. These values leave out spin–orbit coupling, which narrows the ground state's gap by 0.11 eV. Unless it is said below, a deep level stays put while those edges move, so its depth changes by that edge's shift.", "The level (+2/0) takes more than one electron at once (negative U), and there the charge +1 lies 0.49 eV higher. The level (0/−2) takes more than one electron at once, but there the charge −1 lies 0.09 eV higher, so near that a negative U isn't shown.", "At a charge of +2, its nearest Ga (at first 2.41 Å away) moves about 0.45 Å outwards, and its 3 nearest Hg (at first 2.68 Å away) move about 0.2 Å outwards. At a charge of 0, its nearest Ga (at first 2.41 Å away) moves about 0.3 Å outwards, and its 3 nearest Hg (at first 2.68 Å away) move about 0.6 Å inwards. At a charge of −2, one Hg atom nearby moves 2.0 Å towards the site, and then has 1 Ga at 2.50 Å, 2 Se at 2.84 Å and 2 Hg at 2.87 Å.", "These energies put the crystal 29 meV per atom above its competing phases of other formulas, which is within the functional's error, so it is taken as level with them, which narrows the chemical potentials' range or fixes them.", "At a charge of −1 the defect can capture an electron from the conduction-band bottom, which frees 0.85 eV. The atoms then move, by 19.0 amu^½ Å in mass-weighted distance, and give 0.84 eV to phonons, so the emission peaks at 0.01 eV. By the forces that set off that motion, the phonons' mean energy is 12 meV, and so the Huang–Rhys factor is 71. That makes the band 0.24 eV wide at half its height in the cold, and 0.50 eV at 300 K. The two states' parabolas cross 0.00 eV up, which is the classical barrier to capture without light. Any error in HSE06's gap passes into these energies. This capture is at the level (−1/−2), 0.78 eV above the valence-band top and 0.85 eV below the conduction-band bottom. That isn't among the levels above, since the state at a charge of −1 misses being stable by 0.09 eV where it comes nearest. In that state, with one unpaired electron and 44% of the atoms' spin on one Ga, its nearest Ga (at first 2.41 Å away) moves about 0.2 Å inwards, and its 3 nearest Hg (at first 2.68 Å away) move about 0.65 Å inwards. Stiff modes rule the phonons' mean energy, so the Huang–Rhys factor is a lower bound. By these energies so much of what the capture frees goes to phonons that it would hardly give light, so its peak and width are only for information. In our tests in GaN, this method's emission peaks were 0.15 to 0.9 eV too low.", "That near the valence-band top, and at so high a charge, (+2/0) may not lie in the gap at all, given the error of the correction for the cell's size.", "With the Fermi level less than 0.48 eV below the conduction-band bottom its energy is below zero, so it would form until it had pushed the Fermi level back.", "The level (+2/0) lies inside r²SCAN's own valence band, and would leave the gap if it moved with that edge to HSE06's. Only the nearest neighbours are listed, so longer bonds may be left out.", "The remaining notes are on the crystal's structure and ground state.", "Without spin–orbit coupling, a narrow gap in r²SCAN of a compound of Sb, Te, Hg or Tl can be too wide as well as too narrow."]}, "run_times": {"this_property": ["Our DFT code, r²SCAN single point (10 atoms, 49 k-points): 11 s on 4 vCPUs (AMD EPYC).", "Our DFT code, HSE06 single point with band energies (10 atoms, 100 k-points, bands at 2 k-points): 40 min on 16 vCPUs (AMD EPYC).", "Our DFT code, r²SCAN single point with band energies (10 atoms, 121 k-points, bands at 4 k-points): 13 s on 4 vCPUs (AMD EPYC).", "Our DFT code, r²SCAN DFPT Γ-point phonons, permittivity and Born charges with their ground state (10 atoms, 128 k-points, 1,024-point k-mesh for the density and further k-points of its own for the field's response): 2.3 min on 16 vCPUs (AMD EPYC).", "pydefect, finite-size charge corrections, 19 runs: 2 to 6 s each on 4 vCPUs (AMD EPYC), summing to 58 s.", "Its runs, timed or not, include those on the perfect crystal, and any on an element, but not those behind its hull of competing phases."]}}